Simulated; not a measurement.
{"formula": "MgIn2CrF6", "space_group": "I4/mmm", "property": "magnetic ordering temperature, exchange couplings and magnons", "method": {"name": "r²SCAN+U (U = 1 eV on Cr) fit to collinear orders' energies, with a classical Monte Carlo", "program": "The DFT code and UppASD 6.0.2", "known_error": "On oxides and fluorides with a U it was mostly too low, and came within a quarter of the measured ordering temperature for 7 of 9 in our first test but only 1 of 11 in a second, where it gave 0.1 to 2 times the measured one, and it was far too high for a ferromagnetic iodide."}, "notes": ["These values belong to the calculated collinear order, which may well not be the real one, and another order would have others.", "The couplings are from the energies of collinear orders, with the relaxed crystal held. 14 runs were made, in cells of up to 40 atoms. The k-meshes have 16 to 36 points.", "The model leaves out anisotropy, which can hold a collinear order against a small gain.", "The Curie–Weiss temperature is much rougher than an ordering temperature, and can have the wrong sign where couplings compete.", "A coupling's neighbours are the number of such pairs that an atom of its first site has, on average.", "With the same couplings, quantum spins S would have mean-field and Curie–Weiss temperatures (S + 1)/S times as large as these classical ones.", "With a U the couplings and magnons may still be too strong. Classical spins order too low, which can hide that in the temperature.", "The remaining notes are on the crystal's structure and ground state.", "In our tests on five chlorides and bromides, the gap in r²SCAN with a U was up to 1.5 eV too narrow. We have tested no fluoride, whose gap may be several eV too narrow.", "r²SCAN+U can choose the wrong magnetic order, or give one to a crystal that really has none."], "caution": "Some of these results are doubtful; see the notes after them.", "values": {"curie_temperature_K": null, "mean_field_temperature_K": null, "curie_weiss_temperature_K": 0.38, "model_keeps_the_order": false, "magnon_bandwidth_meV": null, "mean_spins_with_what_they_induce_μB": {"Cr": 4.0}, "chief_couplings": [{"pair": "Cr–Cr", "distance_Å": 5.82, "neighbours": 8, "J_meV": 0.09}, {"pair": "Cr–Cr", "distance_Å": 5.96, "neighbours": 4, "J_meV": -0.14}, {"pair": "Cr–Cr", "distance_Å": 8.43, "neighbours": 4, "J_meV": -0.01}]}, "structure": {"cell": {"a": 5.961, "c": 8.019}, "sites": [["Mg", "2a", 0, 0, 0], ["In", "4d", 0, 0.5, 0.25], ["Cr", "2b", 0, 0, 0.5], ["F", "4e", 0, 0, 0.2528], ["F", "8h", 0.2378, 0.2378, 0]], "relaxed_in": "r²SCAN+U (U = 1 eV on Cr)", "starting_structure": "a calculated one from the Alexandria database"}, "ground_state": {"method": "r²SCAN+U", "program": "dft", "energy_above_hull_meV_per_atom": 124, "magnetic_order": "ferromagnetic", "kind_of_order_is_decided_in_this_method": false}, "notes_on_the_results": {"notes": ["They are fitted to E = −Σ J e·e over pairs of unit vectors, so a positive J favours parallel spins. There are 4 couplings, out to 8.4 Å, which take in those of longer bonds. Of the couplings, 1 is too small to tell from none, and taken as none. The fit misses the energies by 0.00 meV per spin, where those energies span 0.90 meV per spin. One of the orders lies 0.20 meV per spin below the calculated order.", "All of one atom's couplings add up to: Cr +0.10 meV.", "Cooled in UppASD, the model ends in a spiral or canted state, 0.20 meV per spin below this order. That gain is 80.4% of the cooled state's energy. In that state the Cr–Cr pairs at 5.82 Å that are parallel in this order have a mean cosine of 0.00, and the Cr–Cr pairs at 5.96 Å that are parallel in this order have a mean cosine of −1.00.", "In a classical Monte Carlo (UppASD) the cooled state orders at 0.75 K, against 1.9 K in mean field. Since that state isn't the collinear order that was calculated, neither of its temperatures is given as a value. In one direction its order has next to no stiffness, since its layers or chains are hardly coupled or since couplings cancel, and a lone layer or chain of such spins never quite orders. So the Monte Carlo's figure is only an estimate: the temperature at which the order spreads across the finite sample that was simulated, or across one of its layers. Whether and where the real crystal orders would depend on its anisotropy and on quantum fluctuations, which are left out.", "The remaining notes are on the crystal's structure and ground state.", "The magnetic order is undecided, since the lowest states are too close to rank with confidence.", "The gap depends on the order: in r²SCAN+U and on the same k-points, another state, with opposed spins and no net moment, has a gap that is 0.26 eV wider."]}, "run_times": {"this_property": ["r²SCAN+U single point, 10 runs (spin-polarised): from 12 s (20 atoms, 36 k-points) to 33 s (40 atoms, 16 k-points) on 4 vCPUs (AMD EPYC), summing to 3.6 min.", "r²SCAN+U single point, 4 runs (40 atoms, 16 k-points, spin-polarised): 11 to 17 s each on 16 vCPUs (AMD EPYC), summing to 55 s.", "UppASD, classical Heisenberg Monte Carlo temperature scan with the model's ground state (1 spin and 8 couplings per cell, supercells of some thousands of spins): 79 s on 16 vCPUs (AMD EPYC).", "Together these used 50 vCPU-minutes."]}}